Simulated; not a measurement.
{"compound": "W(C9H12)(CO)3", "formula": "C12H12O3W", "g_per_mol": 388.1, "ligands_with_charges_guessed_from_their_bond_lengths": {"C9H12": "[CH2-]CCC[c-]1cccc1, bound by 6 C", "CO": "[C-]#[O+], bound by 1 C"}, "crystal": "The start is a measured structure (at 123 K, Zhao et al., 2007, doi:10.1039/b712673e; COD 7006313). As it's used here, it's in P2_1/c and is made of molecules, with 4 C12H12O3W in a primitive cell.", "method": "Plane-wave PAW DFT in VASP 6.6.1, at 520 eV, without spin–orbit coupling. rev-vdW-DF2 relaxed the crystal, with its cell and in its starting symmetry unless a mode at Γ proved clearly unstable, and the free molecule. r²SCAN-D4, r²SCAN+rVV10 and, in all but the dearest crystals, PBE0-D4 are single points on those structures. The compound is taken to stay this crystal and to evaporate whole: melting, other crystal forms, the loss of a ligand and decomposition weren't calculated, so a value doesn't show that it can be sublimed. Each molecule is in a cube that keeps it over 9 Å from its images, with a dipole correction. The crystal's k-mesh is 2×2×2 for its energies, in a primitive cell of 8.0×11.3×13.0 Å, and repeats over at least 10.5 Å for its relaxation. PBE0's exact exchange is cut off at 7 Å in both phases. No larger or smaller molecule was tried in the vapour. Its vibrations weren't calculated, so it has no vapour pressure, and the crystal's stability is untested.", "known_errors": ["In a check against measurements, rev-vdW-DF2 met our marks for enthalpies and temperatures, but missed our mark for changes between like compounds. They're mostly halides, carbonyls, cyclopentadienyls and β-diketonates, with no amide or alkoxide. Some vibrations, single points and gases' shapes were redone after its first scores.", "On 69 measured crystals the enthalpy's mean error was 13% in rev-vdW-DF2, 13% in r²SCAN-D4, 19% in r²SCAN+rVV10 and 11% in PBE0-D4, with biases of +8%, +3%, +17% and +3%. Part of that is the measurements', as two of one compound differ by 13% on average, in the 39 that have several. In rev-vdW-DF2 the change between 92 like pairs was off by 14 kJ/mol (81% of its mean size), with the right sign in 40 of the 53 changes of 10 kJ/mol or more.", "On 29, the kelvins at which a measured pressure is reached were off by 8%, 12%, 8% and 12%, in that order of methods, and the pressures by a mean 1.0, 1.6, 1.0 and 1.7 powers of ten. For the 16 metal-organics, hypothetical packings included, log10 of the calculated pressure over the measured one averaged +1.2, +1.9, +0.1 and +2.4, and 9 M(acac)3's entropies of sublimation were 12 to 20% too high, which r²SCAN+rVV10's high enthalpies offset.", "Hypothetical packings were off by 24% in 25 enthalpies and 15% in 6 temperatures, in rev-vdW-DF2. The worst temperature, ZrBr4's, was off by -44%.", "A second DFT program, our DFT code, repeated 44 early crystals' static energies on the same structures. It differed by a mean 1.5% in r²SCAN+rVV10, but was always lower in rev-vdW-DF2: by 4 to 7% for compounds with carbon, and by up to 18% for halides.", "In small crystals, 680 eV (six tested) or finer grids (five) moved the static energies by 0.6% at most. Another 3 Å on the least vacuum and the mesh's least repeat (eleven) moved them by up to 0.3%, or 2% in SbI3. A larger cell for the vibrations moved six crystals' entropies by up to 1.6%, and their lowest optical modes by up to 7%, but in 39 whose first cell had forces of over 0.04 eV/Å it moved the entropy by up to 6%, and in 17 of those a low mode by 10 to 58%. ", "For a random 30 early molecules of over 35 atoms, a longer search of the gas's shapes, from another seed, gained at most 0.6 kJ/mol (0.3% of the static energy). "], "spin": {"net_unpaired_electrons": "0", "about": "No other spin of the crystal's own molecule was calculated."}, "sublimation": [{"change": "W(C9H12)(CO)3, crystal → W(C9H12)(CO)3, gas", "static_energy_kJ_per_mol": {"rev-vdW-DF2": 108.5, "r²SCAN-D4": 100.2, "r²SCAN+rVV10": 115.3, "PBE0-D4": 97.6, "range": "17.7 kJ/mol, 17% of their mean size"}, "enthalpy_at_298_K_kJ_per_mol_guessed_as_2RT_less": {"rev-vdW-DF2": 103.5, "r²SCAN-D4": 95.3, "r²SCAN+rVV10": 110.3, "PBE0-D4": 92.7, "range": "17.6 kJ/mol, 18% of their mean size"}}], "parts_of_the_first_static_energy_kJ_per_mol": {"parting_the_rigid_molecules_in_rev-vdW-DF2": 110.9, "their_relaxing_in_the_gas_in_rev-vdW-DF2": -2.5, "the_D4_term_of_r²SCAN-D4": 58.3, "the_D4_term_of_PBE0-D4": 98.0}, "in_rev-vdW-DF2": {"mean_bonds_Å": {"measured": {"W–C": 2.225}, "relaxed_crystal": {"W–C": 2.234}, "gas": {"W–C": 2.234}}, "crystal": {"density_g_per_cm3": 2.295, "short_contacts_between_molecules_Å": {"H···H": 2.14, "O···H": 2.45, "C···H": 2.77, "W···O": 4.33}, "space_group": "P2_1/c", "hall_symbol": "-P 2ybc", "cell_Å_and_degrees": [11.28, 8.042, 12.958, 90.0, 107.209, 90.0], "fractional_sites": "W 0.6989 0.9922 0.7343; O 0.8282 0.9952 0.5502; O 0.5899 0.3290 0.6201; O 0.4177 0.9194 0.6173; C 0.7775 0.9976 0.6173; C 0.6340 0.2064 0.6643; C 0.5231 0.9468 0.6600; C 0.8682 0.5786 0.8010; C 0.8085 0.6279 0.6831; C 0.9317 0.7228 0.8739; C 0.6860 0.7218 0.6613; C 0.6864 0.0169 0.9126; C 0.7795 0.1300 0.9018; C 0.7269 0.8527 0.8981; C 0.8789 0.0359 0.8841; C 0.8479 0.8634 0.8818; H 0.7967 0.5227 0.8331; H 0.9386 0.4811 0.8059; H 0.8758 0.6990 0.6532; H 0.7892 0.5126 0.6341; H 0.9754 0.6745 0.9562; H 0.0081 0.7724 0.8456; H 0.6243 0.6540 0.6986; H 0.6387 0.7272 0.5742; H 0.5996 0.0500 0.9280; H 0.7755 0.2646 0.9076; H 0.6773 0.7380 0.9021; H 0.9649 0.0856 0.8747"}, "gas": {"W(C9H12)(CO)3": {"search": "The learned potential OrbMol-v2 relaxed 24 shaken starts, with any groups turned, and no other isomer tried. DFT relaxed the shape that it has in the crystal's start, and the potential's lowest. They ended within 0.3 kJ/mol.", "ligand_atoms_at_bonding_distance": "W has 9 C", "dipole_D": 5.36, "structure_Å": "W 0.130 -0.109 -0.264; O 0.938 -2.335 1.806; O 2.071 -1.878 -2.014; O -1.917 -1.406 -2.265; C 0.632 -1.532 1.011; C 1.351 -1.225 -1.364; C -1.135 -0.960 -1.518; C -1.867 1.315 2.632; C -1.840 -0.198 2.413; C -0.516 2.003 2.405; C -1.808 -0.646 0.955; C 0.280 2.016 -1.294; C 1.554 1.722 -0.725; C -0.663 2.090 -0.225; C 1.409 1.657 0.691; C 0.039 1.882 1.019; H -2.635 1.766 1.976; H -2.184 1.531 3.665; H -1.002 -0.637 2.986; H -2.760 -0.618 2.864; H -0.612 3.078 2.641; H 0.224 1.594 3.115; H -2.634 -0.162 0.409; H -1.977 -1.729 0.895; H 0.064 2.142 -2.352; H 2.480 1.578 -1.277; H -1.723 2.312 -0.327; H 2.205 1.466 1.409"}}}, "run_times": ["r²SCAN single point on a molecule, to choose its spin, in VASP (28 atoms): 36 s on 16 vCPUs (AMD EPYC).", "rev-vdW-DF2 relaxation of a crystal and its cell in VASP (112 atoms): 1,306 s on 16 vCPUs (Intel Xeon).", "single points on a crystal, up to r²SCAN+rVV10, in VASP (112 atoms): 490 s on 16 vCPUs (AMD EPYC).", "single points on a crystal, up to PBE0, in VASP (112 atoms): 4,897 s on 16 vCPUs (AMD EPYC).", "rev-vdW-DF2 single point on a molecule in its crystal's shape, in VASP (28 atoms): 180 s on 16 vCPUs (AMD EPYC).", "a search of a molecule's shapes, with the learned potential OrbMol-v2 (28 atoms): 68 s on 8 vCPUs (AMD EPYC).", "rev-vdW-DF2 relaxation of a molecule in VASP, 2 runs (28 atoms): 1,152 to 1,353 s each on 16 vCPUs (AMD EPYC, Intel Xeon).", "single points on a molecule, up to r²SCAN+rVV10, in VASP (28 atoms): 313 s on 16 vCPUs (AMD EPYC).", "single points on a molecule, up to PBE0, in VASP (28 atoms): 192 s on 16 vCPUs (AMD EPYC)."]}